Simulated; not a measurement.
{"formula": "CaMg2N2", "space_group": "P-3m1", "property": "point defect", "of": {"defect": "Mg on Ca's site"}, "method": {"name": "r²SCAN supercell at one k-point, searched from several starting structures in PBEsol, relaxed in VASP, given its energies by single points in our DFT code, corrected for its size, and set against HSE06's band edges", "program": "VASP 6.6.1 for the supercells' structures, with our DFT code for their energies, our DFT code for the band edges and the permittivity, and pydefect 0.10.1 for the correction", "known_error": "This sort of defect wasn't checked systematically, but donors' levels deeper than 0.1 eV were 0.4 eV from measured ones on average, and anion vacancies' 0.6 eV, and localised holes were up to 0.8 eV too deep; formation energies were 0.5 eV off for Schottky and Frenkel pairs, nearly all in halides, and a like calculation of neutral oxygen vacancies was 0.8 eV off. All those tests but the oxygen vacancies' had VASP's energies for the supercells, and not our DFT code's. The cells weren't relaxed again in our DFT code, which would usually change the energies only slightly."}, "notes": ["Charges from +2 to −2 were calculated, in a supercell of 90 atoms whose images lie 10.6 Å apart. There, at one mean-value k-point, away from Γ, VASP relaxed 16 defect structures with PBEsol, and then, with r²SCAN, the best at each charge that the defect held. A relaxation stops, often at its first step in the second functional, once it is predicted to gain under 4 meV more in the first or 8 meV in the second, and that gain is counted. One that runs out of steps may have up to 50 meV left. The size correction (after Kumagai and Oba) uses a static permittivity of 13 to 21 by axis.", "Aligned by the mean electrostatic potential, HSE06's valence-band top lies 0.53 eV below r²SCAN's, and its conduction-band bottom 0.04 eV below r²SCAN's, whose gap is 2.77 eV with the supercell's settings. Unless it is said below, a deep level stays put while those edges move, so its depth changes by that edge's shift.", "N₂ is taken as no richer than at 1000 K and 1 bar, and all else is at 0 K.", "The remaining notes are on the crystal's structure and ground state.", "The gap in r²SCAN is typically 20 to 30% too narrow, by our tests."], "caution": "Some of these results are doubtful; see the notes after them.", "structure": {"cell": {"a": 3.53, "c": 6.056}, "sites": [["Ca", "1a", 0, 0, 0], ["Mg", "2d", "1/3", "2/3", 0.3598], ["N", "2d", "1/3", "2/3", 0.7331]], "relaxed_in": "r²SCAN", "starting_structure": "a calculated one from the Materials Project"}, "values": {"host_band_gap_eV": 3.25, "stable_charges": [1, 0], "transition_levels": [{"charges": "+1/0", "above_valence_band_eV": 0.01, "below_conduction_band_eV": 3.24}], "formation_energy_with_fermi_level_at_valence_band_top_eV": {"+1": 0.97, "0": 0.98}, "formation_energy_with_fermi_level_in_mid_gap_eV": 0.98, "growth_for_these_energies": {"favours_the_defect": "most", "chemical_potentials_from_elements_at_0_K_eV": {"Mg": -0.04, "Ca": -0.32}, "in_equilibrium_with": ["solid Mg₃N₂ from the Materials Project"]}, "opposite_growth": {"chemical_potentials_from_elements_at_0_K_eV": {"Mg": -0.69, "Ca": -0.62}, "in_equilibrium_with": ["solid Ca₃N₂ from the Materials Project"], "adds_to_formation_energy_eV": 0.36}, "unpaired_electrons": {"+1": 1, "0": 0}}, "ground_state": {"method": "r²SCAN", "program": "our DFT code", "energy_above_hull_meV_per_atom": 0, "magnetic_order": "none"}, "notes_on_the_results": {"notes": ["The formation energies and levels are from single points in our DFT code with r²SCAN, at the same k-point, on the structures that VASP relaxed: the perfect cell's and the defect's at charges of +2 and 0, and also as the trapped hole distorts it. The elements' energies are our DFT code's too, as the chemical potentials are. The structures, the spins and the orbitals that decide which states count are VASP's. So are r²SCAN's own gap and band edges above.", "At the level (+1/0) the hole is localised on and around one N (one with 2 Ca and 5 Mg neighbours), though it is at the point of spreading. Its energy is taken from the orbital that it empties, in the distorted cell with that orbital filled, since r²SCAN would spread it out, and moves with the valence-band top from r²SCAN to HSE06. In our tests holes that spread this far over their neighbours came out 0.2 to 0.3 eV too deep in a cell of the usual size.", "At a charge of 0, it has 6 N at 2.53 to 2.62 Å and 6 Mg at 2.93 to 2.96 Å, where Ca had 6 N at 2.60 Å and 6 Mg at 2.98 Å. At a charge of +1 the defect has the localised hole. 26% of its orbital is on one N, with 37% in all on four more N nearby. The first N's 5 bonds to Mg, of 2.10 to 2.53 Å, change by between −0.03 and +0.22 Å, and its 2 bonds to Ca, of 2.58 Å, lengthen by between 0.03 and 0.06 Å.", "These further numbers aren't settled. The distortion that traps the hole costs 0.47 eV, so that its light would peak at 2.77 eV.", "At a charge of +1 the hole is no deeper than so loose a carrier can come out too deep, so it may not be localised at all. The level (+1/0) lies so near the valence-band top that the charge +1 may not be stable. An electron that might trap itself beside it wasn't sought. Only the nearest neighbours are listed, so longer bonds may be left out. HSE06 often makes so wide a gap too narrow, by a few tenths of an eV or, in the widest, by over 2 eV, so levels may lie further from one edge or both than is given, and one just inside the true gap may be missed. The edges' error also passes into the formation energies of charged states, and of those with a shallow or localised carrier."]}, "run_times": {"this_property": ["Our DFT code, r²SCAN single point (5 atoms, 196 k-points): 4 s on 4 vCPUs (AMD EPYC).", "Our DFT code, HSE06 single point with band energies (5 atoms, 196 k-points, bands at 2 k-points): 14 s on 16 vCPUs (AMD EPYC).", "Our DFT code, r²SCAN single point with band energies (5 atoms, 320 k-points, bands at 4 k-points): 5 s on 4 vCPUs (AMD EPYC).", "Our DFT code, r²SCAN DFPT Γ-point phonons, permittivity and Born charges with their ground state (5 atoms, 288 k-points, further k-points of its own for the field's response): 13 s on 16 vCPUs (AMD EPYC).", "pydefect, finite-size charge corrections, 19 runs: 2 to 5 s each on 4 vCPUs (AMD EPYC), summing to 59 s.", "Our DFT code, r²SCAN single point, 4 runs (90 atoms, 1 k-point): from 59 s (charged cell) to 2.4 min on 4 vCPUs (Intel Xeon), summing to 5.7 min.", "Our DFT code, r²SCAN single point with band energies (5 atoms, 320 k-points, bands at 28 k-points): 21 s on 4 vCPUs (Intel Xeon).", "Its runs, timed or not, include those on the perfect crystal, and any on an element, but not those behind its hull of competing phases."]}}